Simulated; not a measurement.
{"film": "RhAl", "face": "RhAl(110)", "precursor": "Rh(CH2CHCH2)(CO)2", "co_reactants": ["AlCl3", "H2"], "about": "A calculated cycle of thermal atomic layer deposition (ALD), in growth on one face of the film itself, so it says nothing of nucleation on another material. Its values are calculated, and use a measurement only where they say so. The precursor and the process may never have been tried, and volatility wasn't calculated. * marks an adsorbed species, (g) a gas and (s) a solid. Formulas show which atoms are joined, and no multiple bonds.", "caveat": "In rev-vdW-DF2's tests of this slab with Cl, CO and an adatom, a finer k-mesh than the energies' moved an energy of adsorption by up to 0.04 eV (2.3%), a wider cell (where the site was the same) by 0.009 eV (0.5%), and more held layers by 0.06 eV (3.7%), where the percentages are of those energies' mean size.", "series": ["Thermal ALD on RhAl(110) with AlCl3 and then H2, in which the metal's precursor changes", "Thermal ALD on RhAl(110) from Rh(CH2CHCH2)(CO)2, in which the co-reactant changes", "Thermal ALD from Rh(CH2CHCH2)(CO)2 and AlCl3 and then H2, in which the film or its face changes"], "conditions": "Rh(CH2CHCH2)(CO)2 at 10 Pa for 2 s, then AlCl3 at 100 Pa for 10 s, then H2 at 100 Pa for 10 s, each followed by 5 s in vacuum. Single AlCl3 units are in equilibrium with larger molecules, which are taken to land as such units with no barrier.", "method": {"slab": "The slab was cut from the crystal at rev-vdW-DF2's lattice (a = 2.990 Å), and is 6.4 Å thick, with its lowest 50% of atoms held and Al and Rh outermost. In rev-vdW-DF2 it had the lowest surface energy of 8 endings of 5 low-index faces that aren't polar, each in its smallest cell, at chemical potentials midway between those of the film's equilibria with its two neighbouring solids.", "dft": "Plane-wave PAW DFT in our DFT code. Each adsorbed fragment and each step was calculated alone on a slab about 11 to 14 Å wide. Learned potentials proposed poses and paths, and rev-vdW-DF2 gave the structures and the adsorbates' harmonic vibrations. r²SCAN+rVV10, optB88-vdW and RPBE are single points on those. optB88-vdW is close kin to rev-vdW-DF2, so their agreement shows little. RPBE has no dispersion, and can leave a molecule unbound on those structures, which acts as a false barrier to its landing, so its kinetics means little for bulky precursors.", "network": "The steps were listed by rule: the loss of each ligand, the scissions of small fragments, chosen transfers of H and of ligands, and the ways to volatile products. A step outside that list may be faster. A metal complex or silane that any of our cycles doses is taken only in the pose in which it lands, even where a step makes it on the face. Some have a form that is lower by 0.2 to about 2 eV, so such a step can be far too slow. A larger ligand breaks down only by the one or two routes that a rough search with the learned potential PET-MAD found easiest, and takes H in one order. That choice matters: for one Ru precursor, adding other cycles' carbon fragments cut the growth 7 to 600 times, and the precursor's own deposition thousands of times. The co-reactant by itself runs on all this cycle's steps, which depend on the precursor's ligands, so its own deposit, and whether growth counts as self-limited, can differ greatly between cycles on one face.", "rates": "Harmonic transition-state theory, on the adsorbates' own modes less a saddle's lowest, with those under 50 cm⁻¹ raised to that, and ideal gases with their full entropy. There's no tunnelling, and equivalent paths count once. Diffusion and a molecule's landing in its adsorbed state are assumed to have no barrier. An atom joins or leaves a solid, with no barrier, as a bare adatom. On a flat face a lone one usually lies well above the solid, so the last ligand may leave more easily at a real step or island. A metal atom can also do so with one of the face's O, as at a kink, and in a further run with one halogen. Either can give etching, which may or may not be real. Where DFT's layers of a compound film's own elements, or of Al or Zn, gather into islands, atoms also pass straight between those and the solids, which can speed etching as well as growth, though a step's values are a lone adatom's. Other atoms first have to leave theirs.", "simulation": "Our own mean-field rate equations, with 15 sites a nm² and nothing fitted to measurements, ran from the clean face for up to 100 cycles. Residues can go on building up for thousands, so even a growth that isn't marked as still changing may later fall, or stop. By-products never return, one with a metal, Si or B but no C or H leaves no faster than its vapour pressure in that functional allows (where it isn't also a reactant, and the calculated solids and 100 Pa of O2 can make it up; RPBE's is often many powers of ten above the others', and can give false etching), and the face keeps its structure. In a cycle, residues stay on top and block the face, and a solid that their chemical potentials favour is only noted. The precursor was also run by itself, on the steps that all its cycles on this face share, and once more with its metal's carbides, nitrides, oxides and phosphides free to grow and one atomic layer of the film within reach. Any carbon of its own can also become graphite, with no barrier, in a third such run, and in no other. In those three its own O, and its N except on a nitride, are crowded as its other fragments are. No other solid has a surface of its own, so the model can miss the growth of an oxide that ends a real window. The cycles ended sooner only where they repeated exactly, or were very slow to integrate. Any others are marked as still changing if their deposit varied by over 5% plus 0.005 atoms a nm² in the last 30, unless they swing. A swing's mean can depend on the time steps. The metal and each calculated compound of the film's two elements can grow, with no barrier to nucleation or to mixing, though a bare metal atom reaches a compound only through its pure solid, and one atomic layer of the earlier film can react in each cycle, or in the whole of a reactant's run by itself. Many windows rest on that depth. Bare foreign adatoms that are under 1e-20 a site name no solid, unless the face also holds islands of them, or bare carbon chains. A gas whose solids weren't calculated is assumed to have another halide's vapour pressure: RhCl3 takes RhI3's. In rev-vdW-DF2 at 300 °C, 37 pairs of one metal's like chlorides, bromides and iodides, of which at least one was under 100 Pa, differed by a mean 0.8 powers of ten (6% of the free energy of vaporisation), and Mo's and Rh's fluorides by up to 4.", "crowding": "A fragment's binding weakens as in DFT's layers of it, or of one with the same two or more atoms other than H, and steeply beyond the densest, which a small cell can make too sharp for a large ligand. Any other, and NH3, is raised by the layer's spreading pressure times its van der Waals footprint, and if it's volatile by at most its binding. Any attraction in DFT's layers is left out, unless single atoms gather into islands. A gas with a calculated vapour pressure counts as volatile above 1e-4 Pa, a sharp switch that can itself start or stop the growth. Only this cycle's own layers lend their curves, so another cycle on this face may crowd the same fragment differently. A molecule that may lie on top of the layer takes almost no room, so one that evaporates slowly can pile up past a layer. A metal complex's saddle is raised as its reactants are, and any other by the mean of its two sides. There are no hydrogen bonds between unlike species, so NH3 and H2O are hindered too much. In 5678 of our rev-vdW-DF2 calculations of a fragment or a saddle in a layer of another, made after this rule was chosen, the mean rise was 0.52 eV, and 0.80 eV by this rule, whose mean error was 0.50 eV (77% of the rises' mean size). 40% of those layers were of O, CO, Cl or F, and 75% on pure metals. A full layer can jam, since a step's products need their whole size in it, which can give a false lack of growth. Growth can be very sensitive to those sizes: making one residue 7% smaller cut one cycle's a hundredfold, and giving fragments that differ only in H their own sizes, in place of one, moved some onsets by over 200 K, in several functionals alike. The model also assumes that H crowds only H, that bare metal atoms crowd only each other, that a co-reactant's own O, N, halogen, Si, B, Al or Zn species crowd only each other (but for O beside a halide or oxide precursor), and that all the rest crowd each other. In DFT's layers those groups do crowd each other. The assumption stands in for a real layer's defects and for reactions on top of it, so the groups' amounts can add up to more than a real face holds. One further run has a single group. Where a layer was calculated in two cells, and its lone fragment binds more strongly in the wider one than in the narrower, that gain is left out, as is any smaller repulsion."}, "checks_against_measurements": ["This model missed our pass mark against published processes (70% of each outcome right, and temperatures within 50 K, better than guessing their median and 75% in order). So did an earlier version, whose cases guided its changes. It ran at its own doses, on flat faces, and is fitted to no case, but wasn't built blind to any. Growth counted, self-limited or not, at any temperature that the paper tried, unless one foreign solid stayed favoured. The figures are rev-vdW-DF2's. Its new cases are too few for a pass. Of 6 processes that grew the metal, it grew it in 3, but all of those are just old cases with one more dose. In 6 that grew an oxide or a nitride, it grew no metal, but nothing else either. For 7 precursors, its temperatures of decomposition were a mean 219 K from the published ones (42% of the absolute temperature; +162 K with its sign), or 120 K (23%; +40 K) if their carbon can become graphite, against 85 K for guessing their median. Many of the published ones are only upper bounds, and one is disputed. On the old cases, which are no test of the changes, it grew the metal in 19 of the 24 that did (RPBE in 4, and rev-vdW-DF2 in 2 if every adsorbate crowds every other), and wrongly in 3 of the 11 that didn't. It was off by 78 K (16%; +58 K) in 18 lowest reported temperatures of growth, against 47 K for guessing, and by 267 K (50%; +255 K) in 8 of decomposition, or 126 K (24%; +37 K) with graphite, against 86 K. Temperatures outside 50 to 650 °C count as those ends, and without graphite 9 of the 15 precursors didn't decompose below 650 °C. Most of the processes that grew the metal burn the ligands of Ru, Rh or Ir, and none confirms the model's growth from a chloride, or of a silicide or an aluminide.", "Against the tabulated enthalpies of 26 whole reactions of 12 precursors (halides, carbonyls and RuO₄), for each molecule of precursor, the mean absolute error was 1.57 eV (47% of the mean size) in rev-vdW-DF2, 1.59 (47%) in r²SCAN+rVV10, 1.94 (57%) in optB88-vdW and 1.76 (52%) in RPBE. Every one was too far uphill in every method, so the methods' spread doesn't show this error. VASP repeated three of them in all but RPBE, and was a further 0.05 to 0.36 eV uphill (2% to 13% of the error). In rev-vdW-DF2, 93 differences between them of over 0.3 eV (5.1 on average) were 15% off, and 95% had the right sign. So rev-vdW-DF2 missed our pass mark (0.5 eV and 15%). For 3 that burn two precursors' ligands, the mean absolute error was 5.53 eV (8.9% of the mean size) in rev-vdW-DF2, 4.46 (7.1%) in r²SCAN+rVV10, 5.67 (9.1%) in optB88-vdW and 4.88 (7.8%) in RPBE. So rev-vdW-DF2 missed our pass mark (the same).", "Against 15 barriers of small molecules on Ru, Rh, Ir and NiAl, derived from measurements (three are those of functionals that match molecular beams, one of them RPBE), the mean absolute error was 0.41 eV (46% of the mean size) in rev-vdW-DF2, 0.50 (55%) in r²SCAN+rVV10, 0.35 (39%) in optB88-vdW and 0.16 (18%) in RPBE. On average rev-vdW-DF2 put the 7 from the gas 0.56 eV (77%) too low, the 5 splittings on the surface 0.29 eV (31%) too low and the 3 recombinations 0.28 eV (22%) too high. In rev-vdW-DF2, 29 differences between them of over 0.2 eV (0.87 on average) were 58% off, and 86% had the right sign. So rev-vdW-DF2 missed our pass mark (0.2 eV and 25%, with differences under 50% off and 85% right in sign). RPBE met it. Trends between faces are barely tested. No measured case had a halogen, a precursor or a large ligand, or was on Mo or a silicide.", "Against 9 binding energies of H, O and small molecules on Ru, Rh and Ir, derived from measurements, the mean absolute error was 0.33 eV (29% of the mean size) in rev-vdW-DF2, 0.49 (43%) in r²SCAN+rVV10, 0.33 (29%) in optB88-vdW and 0.29 (25%) in RPBE. In rev-vdW-DF2, all of them were too strong. RPBE's error is mostly that of NH₃ and two alkanes, which it binds too weakly or not at all. In rev-vdW-DF2, 7 differences between them of over 0.2 eV (0.61 on average) were 25% off, and 100% had the right sign. So rev-vdW-DF2 missed our pass mark (0.2 eV and 25%, with differences under 50% off and 85% right in sign). Trends between faces are barely tested. No measured case had a halogen, a precursor or a large ligand, or was on Mo or a compound."], "this_network": {"fragments": 68, "steps": {"with a saddle": 99, "with no saddle on their lowest proposed path": 2, "with an estimated top": 1, "dropped, since a fragment of theirs falls apart by itself": 1}, "layers": 15}, "how_steps_are_given": "Each functional's list is the reaction energy and the barrier (electronic, in eV), and log10 of the rate constant per second at 200, 300 and 400 °C. All are for the bare face, and count from reactants that lie apart, so crowding changes them. A rate is the constant times each reactant's coverage, and a landing's is for one site at its dose's pressure. The bonds and the prefactor are rev-vdW-DF2's, and the prefactor goes with the electronic barrier at 300 °C. The lists of fastest steps rank only scissions, chosen transfers and desorption, and not additions or most other reverse steps, which may be faster.", "cycle": {"simulation": "rev-vdW-DF2's at 250 °C", "outcome": "self-limited growth, off the film's composition", "its last cycle's balance for each Rh atom, to two figures, without traces but with side reactions, which an endless supply of gas can make huge": "Rh(CH2CHCH2)(CO)2(g) + 0.069 [AlCl3]2(g) + 0.063 AlCl3(g) + 0.8 H2(g) → 0.2 RhAl(s) + 0.8 Rh(s) + CH3CHCH2(g) + 2 CO(g) + 0.6 HCl(g)", "route": "One closed route along that cycle's net flows, for one unit of Rh. Others run beside it, so its net reaction needn't be the balance. On balance this route takes up no AlCl3.", "net": {"reaction": "Rh(CH2CHCH2)(CO)2(g) + 1/2 H2(g) → Rh(s) + CH3CHCH2(g) + 2 CO(g)", "electronic energy, and free energy at 200, 300 and 400 °C with each gas at 1 bar, in eV": {"rev-vdW-DF2": [0.66, -0.41, -0.63, -0.84], "r²SCAN+rVV10": [0.69, -0.37, -0.59, -0.81], "optB88-vdW": [0.62, -0.44, -0.66, -0.88], "RPBE": [0.76, -0.31, -0.53, -0.74]}, "agreement": "The functionals agree on the sign at 300 °C, where they differ by up to 0.13 eV, or 22% of its mean size.", "by_other_methods": {"about": "Enthalpy at 298 K, partly from measurement. The gases and the solid's free atoms are in each method, in Gaussians, with rev-vdW-DF2's vibrations. The atoms condense by their elements' measured enthalpies of sublimation (CRC Handbook, 2000), and a compound forms from its elements in rev-vdW-DF2. It has no spin–orbit coupling, whose lowering of a heavy atom would put deposition further downhill. No rate or simulation uses it. Against the tabulated enthalpies of 12 reductions of gaseous halides and oxides by H₂, the mean absolute error was 0.46 eV (20% of the mean size) in ωB97M-V, 0.55 (23%) in ωB97M(2) and 0.35 (15%) in CCSD(T). So ωB97M-V missed our pass mark (0.5 eV and 15%). On the 26 reactions by which the slabs' methods were checked, the mean absolute error was 0.72 eV (21% of the mean size) in ωB97M-V, 0.85 (25%) in ωB97M(2) and 0.32 (9.4%) in CCSD(T). On the 3 that burn ligands, the mean absolute error was 1.68 eV (2.7% of the mean size) in ωB97M-V, 1.68 (2.7%) in ωB97M(2) and 0.32 (2.1%) in CCSD(T) (on the 1 that gave a value). No scored case had Rh or Ir.", "enthalpy_at_25_°C_eV": {"CCSD(T)": -0.06, "ωB97M-V": -0.48, "ωB97M(2)": 0.17}}}, "doses": [{"dose": "Rh(CH2CHCH2)(CO)2", "sum": "Rh(CH2CHCH2)(CO)2(g) → Rh(s) + 2/3 CH3CHCH2(g) + 1/3 CH2CCH* + 2 CO(g)", "steps": [{"step": "Rh(CH2CHCH2)(CO)2(g) → Rh(CH2CHCH2)(CO)2*", "rev-vdW-DF2": [-2.96, 0.0, 3.8, 3.7, 3.7], "r²SCAN+rVV10": [-3.33, 0.0, 3.8, 3.7, 3.7], "optB88-vdW": [-2.89, 0.0, 3.8, 3.7, 3.7], "RPBE": [-1.47, 0.0, 3.8, 3.7, 3.7]}, {"step": "Rh(CH2CHCH2)(CO)2* → Rh(CH2CHCH2)(CO)* + CO*", "rev-vdW-DF2": [-0.41, 0.28, 10.0, 10.5, 10.9], "r²SCAN+rVV10": [-0.46, 0.27, 10.1, 10.6, 11.0], "optB88-vdW": [-0.42, 0.26, 10.2, 10.7, 11.1], "RPBE": [-0.52, 0.2, 10.9, 11.3, 11.5], "bonds_at_the_saddle": "Rh–C 2.88 Å", "log10_prefactor": 13.0}, {"step": "Rh(CH2CHCH2)(CO)* → Rh(CH2CHCH2)* + CO*", "rev-vdW-DF2": [0.36, 0.7, 5.4, 6.6, 7.5], "r²SCAN+rVV10": [0.35, 0.63, 6.1, 7.2, 8.0], "optB88-vdW": [0.35, 0.75, 4.8, 6.2, 7.1], "RPBE": [0.2, 0.92, 3.1, 4.7, 5.8], "bonds_at_the_saddle": "Rh–C 2.52 Å", "log10_prefactor": 12.8}, {"step": "Rh(CH2CHCH2)* → Rh* + CH2CHCH2*", "times": "2/3", "note": "Its top is the highest of several saddles.", "rev-vdW-DF2": [0.28, 1.02, 2.6, 4.4, 5.7], "r²SCAN+rVV10": [0.32, 1.06, 2.2, 4.1, 5.4], "optB88-vdW": [0.31, 1.02, 2.7, 4.4, 5.7], "RPBE": [0.49, 1.31, -0.5, 1.9, 3.5], "bonds_at_the_saddle": "Rh–C 3.11 Å", "log10_prefactor": 13.4}, {"step": "Rh(CH2CHCH2)* → Rh(CH2CHCH)* + H*", "times": "1/3", "rev-vdW-DF2": [0.13, 0.71, 6.4, 7.5, 8.2], "r²SCAN+rVV10": [0.11, 0.67, 6.8, 7.8, 8.5], "optB88-vdW": [0.28, 0.87, 4.7, 6.1, 7.0], "RPBE": [0.54, 1.02, 3.1, 4.7, 5.8], "bonds_at_the_saddle": "C–H 1.68 Å", "log10_prefactor": 13.7}, {"step": "Rh(CH2CHCH)* → Rh* + CH2CHCH*", "times": "1/3", "rev-vdW-DF2": [0.7, 0.94, 3.5, 5.2, 6.5], "r²SCAN+rVV10": [0.66, 0.96, 3.3, 5.1, 6.3], "optB88-vdW": [0.64, 0.87, 4.3, 5.9, 7.0], "RPBE": [0.62, 0.9, 4.0, 5.6, 6.8], "bonds_at_the_saddle": "Rh–C 2.92 Å", "log10_prefactor": 13.5}, {"step": "CH2CHCH* → CH2CCH* + H*", "times": "1/3", "rev-vdW-DF2": [-0.43, 0.82, 5.6, 6.9, 7.9], "r²SCAN+rVV10": [-0.51, 0.85, 5.4, 6.7, 7.6], "optB88-vdW": [-0.33, 0.89, 4.9, 6.3, 7.3], "RPBE": [-0.35, 0.94, 4.4, 5.9, 7.0], "bonds_at_the_saddle": "C–H 1.49 Å", "log10_prefactor": 14.1}, {"step": "CH2CHCH2* + H* → CH3CHCH2*", "times": "2/3", "rev-vdW-DF2": [0.12, 0.78, 4.6, 6.1, 7.2], "r²SCAN+rVV10": [0.17, 0.81, 4.3, 5.9, 7.0], "optB88-vdW": [0.03, 0.81, 4.3, 5.9, 7.0], "RPBE": [-0.07, 0.76, 4.9, 6.3, 7.4], "bonds_at_the_saddle": "C–H 1.55 Å", "log10_prefactor": 13.0}, {"step": "CH3CHCH2* → CH3CHCH2(g)", "times": "2/3", "rev-vdW-DF2": [1.03, 1.03, 6.9, 8.6, 9.8], "r²SCAN+rVV10": [1.19, 1.19, 5.1, 7.2, 8.6], "optB88-vdW": [0.98, 0.98, 7.4, 9.0, 10.2], "RPBE": [0.2, 0.2, 13.0, 13.1, 13.1], "log10_prefactor": 17.7}, {"step": "CO* → CO(g)", "times": "2", "rev-vdW-DF2": [1.88, 1.88, -3.6, -0.3, 2.0], "r²SCAN+rVV10": [2.06, 2.06, -5.5, -1.9, 0.7], "optB88-vdW": [1.81, 1.81, -2.9, 0.3, 2.5], "RPBE": [1.52, 1.52, 0.2, 2.9, 4.7], "log10_prefactor": 16.3}, {"step": "Rh* → Rh(s)", "reaction_energy_eV": {"rev-vdW-DF2": -1.04, "r²SCAN+rVV10": -1.07, "optB88-vdW": -0.93, "RPBE": -0.76}}]}, {"dose": "H2", "sum": "1/3 CH2CCH* + 1/2 H2(g) → 1/3 CH3CHCH2(g)", "steps": [{"step": "H2(g) → H2*", "times": "1/2", "rev-vdW-DF2": [-0.52, 0.0, 5.8, 5.7, 5.7], "r²SCAN+rVV10": [-0.71, 0.0, 5.8, 5.7, 5.7], "optB88-vdW": [-0.41, 0.0, 5.8, 5.7, 5.7], "RPBE": [-0.3, 0.0, 5.8, 5.7, 5.7]}, {"step": "H2* → 2 H*", "times": "1/2", "rev-vdW-DF2": [-0.47, 0.01, 13.0, 13.1, 13.1], "r²SCAN+rVV10": [-0.49, 0.0, 13.0, 13.1, 13.1], "optB88-vdW": [-0.45, 0.03, 13.0, 13.1, 13.1], "RPBE": [-0.43, 0.02, 13.0, 13.1, 13.1], "bonds_at_the_saddle": "H–H 1.18 Å", "log10_prefactor": 13.2}, {"step": "CH2CCH* + H* → CH2CHCH*", "times": "1/3", "rev-vdW-DF2": [0.43, 1.25, -0.3, 2.0, 3.7], "r²SCAN+rVV10": [0.51, 1.36, -1.5, 1.0, 2.8], "optB88-vdW": [0.33, 1.22, 0.0, 2.3, 3.9], "RPBE": [0.35, 1.29, -0.8, 1.6, 3.3], "bonds_at_the_saddle": "C–H 1.49 Å", "log10_prefactor": 13.0}, {"step": "CH2CHCH* + H* → CH2CHCH2*", "times": "1/3", "rev-vdW-DF2": [-0.54, 0.51, 7.3, 8.3, 9.0], "r²SCAN+rVV10": [-0.45, 0.56, 6.9, 7.9, 8.7], "optB88-vdW": [-0.61, 0.52, 7.3, 8.3, 9.0], "RPBE": [-0.67, 0.51, 7.3, 8.4, 9.1], "bonds_at_the_saddle": "C–H 1.65 Å", "log10_prefactor": 12.8}, {"step": "CH2CHCH2* + H* → CH3CHCH2*", "times": "1/3", "values": "as above"}, {"step": "CH3CHCH2* → CH3CHCH2(g)", "times": "1/3", "values": "as above"}]}]}, "competing_reactions": {"fastest_steps_of_each_reactant_and_ligand": {"Rh(CH2CHCH2)(CO)2*": [{"step": "Rh(CH2CHCH2)(CO)2* → Rh(CH2CHCH2)(CO)* + CO*", "values": "as above"}, {"step": "Rh(CH2CHCH2)(CO)2* → Rh(CO)2* + CH2CHCH2*", "rev-vdW-DF2": [-0.3, 0.53, 8.6, 9.5, 10.1], "r²SCAN+rVV10": [-0.29, 0.51, 8.8, 9.6, 10.2], "optB88-vdW": [-0.26, 0.51, 8.8, 9.6, 10.2], "RPBE": [-0.15, 0.77, 6.0, 7.3, 8.3], "bonds_at_the_saddle": "Rh–C 2.81 Å", "log10_prefactor": 14.1}, {"step": "Rh(CH2CHCH2)(CO)2* + H* → Rh(CO)2* + CH3CHCH2*", "note": "Its top is the highest of several saddles.", "rev-vdW-DF2": [-0.18, 0.76, 4.7, 6.1, 7.1], "r²SCAN+rVV10": [-0.12, 0.84, 3.9, 5.4, 6.5], "optB88-vdW": [-0.23, 0.78, 4.5, 6.0, 7.0], "RPBE": [-0.22, 0.97, 2.5, 4.3, 5.6], "bonds_at_the_saddle": "Rh–C 2.26 Å, C–H 1.65 Å", "log10_prefactor": 12.8}, {"step": "Rh(CH2CHCH2)(CO)2* → Rh(CH2CHCH2)(CO)2(g)", "rev-vdW-DF2": [2.96, 2.96, -12.1, -6.8, -3.1], "r²SCAN+rVV10": [3.33, 3.33, -16.1, -10.0, -5.8], "optB88-vdW": [2.89, 2.89, -11.4, -6.2, -2.6], "RPBE": [1.47, 1.47, 3.7, 6.3, 8.1], "log10_prefactor": 19.2}], "AlCl3*": [{"step": "AlCl3* → AlCl2* + Cl*", "rev-vdW-DF2": [-0.16, 0.0, 12.9, 12.9, 12.8], "r²SCAN+rVV10": [-0.18, 0.0, 13.0, 13.1, 13.1], "optB88-vdW": [-0.12, 0.02, 12.5, 12.5, 12.6], "RPBE": [-0.13, 0.06, 12.2, 12.3, 12.3], "bonds_at_the_saddle": "Al–Cl 2.92 Å", "log10_prefactor": 12.9}, {"step": "AlCl3* → AlCl3(g)", "rev-vdW-DF2": [1.94, 1.94, -3.5, -0.1, 2.3], "r²SCAN+rVV10": [2.15, 2.15, -5.7, -1.9, 0.7], "optB88-vdW": [1.94, 1.94, -3.5, -0.1, 2.2], "RPBE": [0.94, 0.94, 7.1, 8.6, 9.7], "log10_prefactor": 16.9}], "H2*": [{"step": "H2* → 2 H*", "values": "as above"}, {"step": "H2* → H2(g)", "rev-vdW-DF2": [0.52, 0.52, 9.4, 10.3, 10.9], "r²SCAN+rVV10": [0.71, 0.71, 7.3, 8.5, 9.4], "optB88-vdW": [0.41, 0.41, 10.5, 11.2, 11.6], "RPBE": [0.3, 0.3, 11.7, 12.1, 12.5], "log10_prefactor": 14.8}], "CH2CHCH2*": [{"step": "CH2CHCH2* → CH2CHCH* + H*", "rev-vdW-DF2": [0.54, 1.05, 3.1, 4.8, 6.0], "r²SCAN+rVV10": [0.45, 1.0, 3.7, 5.3, 6.4], "optB88-vdW": [0.61, 1.13, 2.3, 4.1, 5.4], "RPBE": [0.67, 1.18, 1.8, 3.7, 5.1], "bonds_at_the_saddle": "C–H 1.65 Å", "log10_prefactor": 14.1}], "CO*": [{"step": "CO* → CO(g)", "values": "as above"}, {"step": "CO* → C* + O*", "rev-vdW-DF2": [1.41, 2.69, -16.0, -11.1, -7.7], "r²SCAN+rVV10": [1.41, 2.88, -17.9, -12.7, -9.0], "optB88-vdW": [1.26, 2.67, -15.8, -10.9, -7.5], "RPBE": [1.98, 3.08, -20.1, -14.5, -10.6], "bonds_at_the_saddle": "C–O 1.78 Å", "log10_prefactor": 12.6}]}, "the_precursor_alone": {"about": "One dose and purge of the precursor on the clean face at 400 °C, in rev-vdW-DF2's simulation.", "gases_given_off_less_taken_up_per_nm2": {"CO(g)": 9.9, "H2(g)": 5.1, "Rh(CH2CHCH2)(CO)2(g)": -5.0, "C2H2(g)": 0.96, "CH3CHCH2(g)": 0.77}, "left_on_each_nm2": {"CH2CCH*": 2.7, "C2*": 1.3, "Rh*": 0.51}, "one_of_its_routes": "Rh(CH2CHCH2)(CO)2(g) → Rh(s) + CH2CCH* + 2 CO(g) + H2(g)", "steps": [{"step": "Rh(CH2CHCH2)(CO)2(g) → Rh(CH2CHCH2)(CO)2*", "values": "as above"}, {"step": "Rh(CH2CHCH2)(CO)2* → Rh(CO)2* + CH2CHCH2*", "values": "as above"}, {"step": "Rh(CO)2* → Rh(CO)* + CO*", "rev-vdW-DF2": [0.37, 0.65, 6.3, 7.5, 8.4], "r²SCAN+rVV10": [0.34, 0.61, 6.8, 8.0, 8.8], "optB88-vdW": [0.32, 0.63, 6.5, 7.7, 8.5], "RPBE": [0.16, 0.62, 6.7, 7.8, 8.6], "bonds_at_the_saddle": "Rh–C 2.63 Å", "log10_prefactor": 13.3}, {"step": "CH2CHCH2* → CH2CHCH* + H*", "values": "as above"}, {"step": "CH2CHCH* → CH2CCH* + H*", "values": "as above"}, {"step": "Rh(CO)* → Rh* + CO*", "rev-vdW-DF2": [0.17, 0.42, 8.1, 8.8, 9.4], "r²SCAN+rVV10": [0.16, 0.38, 8.6, 9.2, 9.7], "optB88-vdW": [0.18, 0.46, 7.7, 8.5, 9.1], "RPBE": [0.15, 0.56, 6.6, 7.6, 8.4], "bonds_at_the_saddle": "Rh–C 2.50 Å", "log10_prefactor": 12.6}, {"step": "CO* → CO(g)", "times": "2", "values": "as above"}, {"step": "2 H* → H2*", "rev-vdW-DF2": [0.47, 0.48, 7.8, 8.9, 9.7], "r²SCAN+rVV10": [0.49, 0.49, 7.6, 8.8, 9.6], "optB88-vdW": [0.45, 0.48, 8.0, 9.1, 9.9], "RPBE": [0.43, 0.45, 8.3, 9.3, 10.0], "bonds_at_the_saddle": "H–H 1.18 Å", "log10_prefactor": 13.2}, {"step": "H2* → H2(g)", "values": "as above"}, {"step": "Rh* → Rh(s)", "values": "as above"}]}, "by_thermodynamics": {"about": "Each reactant's most favourable overall reaction by itself or with the film, whatever its rate, among the calculated solids and this network's gases, by rev-vdW-DF2's free energy at 300 °C.", "Rh(CH2CHCH2)(CO)2": {"reaction": "4/3 RhAl(s) + Rh(CH2CHCH2)(CO)2(g) → 2/3 Al2O3(s) + 7/3 Rh(s) + 15/4 C(s) + 5/4 CH4(g)", "electronic energy, and free energy at 200, 300 and 400 °C with each gas at 1 bar, in eV": {"rev-vdW-DF2": [-6.98, -6.38, -6.26, -6.13], "r²SCAN+rVV10": [-7.45, -6.85, -6.73, -6.6], "optB88-vdW": [-7.31, -6.71, -6.59, -6.46], "RPBE": [-4.57, -3.97, -3.85, -3.72]}, "agreement": "The functionals agree on the sign at 300 °C, where they differ by up to 2.88 eV, or 49% of its mean size."}, "AlCl3": {"reaction": "AlCl3(g) → 1/2 [AlCl3]2(g)", "electronic energy, and free energy at 200, 300 and 400 °C with each gas at 1 bar, in eV": {"rev-vdW-DF2": [-0.63, -0.22, -0.14, -0.06], "r²SCAN+rVV10": [-0.72, -0.3, -0.23, -0.15], "optB88-vdW": [-0.65, -0.24, -0.16, -0.08], "RPBE": [-0.46, -0.05, 0.03, 0.11]}, "agreement": "The functionals disagree on the sign at 300 °C, where they differ by up to 0.26 eV, or 186% of its mean size."}, "H2": "none"}, "decomposition_in_the_gas": {"method": "Single points in Gaussian bases in our DFT code, on PBE0-D3(BJ) structures, for the single steps that a search with the learned potential OrbMol-v2 found likeliest. Saddles have transition-state theory's rates, and bonds that break without one a ceiling, from rejoining at every collision. The rates are for 10 Pa of the vapour in 100 Pa of N2, and are forward ones alone, so less is lost where the products rejoin. Surfaces, chains and routes of several steps aren't counted, and can be far faster. Against 5 measured rates of silanes' and aluminium alkyls' eliminations at high pressure, the rates were off by a mean factor of 18.1 in ωB97M-V, 19.8 in PBE0-D3(BJ) and 86.0 in r²SCAN-D4. As free-energy barriers, in ωB97M-V, 8 differences between them of over 0.2 eV (0.68 on average) were 29% off, and 100% had the right sign. So ωB97M-V missed our pass mark (tenfold, with differences under 50% off and 85% right in sign). No transition metal's rate was checked, nor the slowing at low pressure. These rates aren't in the simulation.", "Rh(CH2CHCH2)(CO)2": {"fastest_at_400_°C": "Rh(CH2CHCH2)(CO)2 → Rh(CH2CHCH2)(CO) + CO", "log10 of a ceiling on the calculated channels' forward rate per second at 200, 300 and 400 °C": {"ωB97M-V": [-1.3, 1.8, 3.7], "PBE0-D3(BJ)": [-3.8, 0.0, 2.5], "r²SCAN-D4": [-5.3, -1.3, 1.5], "ωB97M(2)": [-3.3, 0.4, 2.8], "CCSD(T)": [-2.2, 1.2, 3.3]}}, "AlCl3": {"fastest_at_400_°C": "AlCl3 → AlCl2 + Cl", "log10 of a ceiling on the calculated channels' forward rate per second at 200, 300 and 400 °C": {"ωB97M-V": [-40.4, -30.4, -24.0], "PBE0-D3(BJ)": [-38.6, -28.8, -22.6], "r²SCAN-D4": [-38.8, -29.1, -22.9], "ωB97M(2)": [-39.3, -29.6, -23.4], "CCSD(T)": [-39.3, -29.6, -23.4]}, "notes_on_the_results": {"doubts": ["The splitting of Al2Cl6 isn't counted as decomposition. In ωB97M-V, 0.134% of the formula units in 10 Pa are single AlCl3 at 100 °C, and 99.8% at 400 °C. The total lacks their reactions with each other, and the oligomers' own channels."]}}, "H2": {"fastest_at_400_°C": "H2 → 2 H", "log10 of a ceiling on the calculated channels' forward rate per second at 200, 300 and 400 °C": {"ωB97M-V": [-39.8, -31.6, -25.8], "PBE0-D3(BJ)": [-38.0, -30.1, -24.5], "r²SCAN-D4": [-39.4, -31.3, -25.6], "ωB97M(2)": [-39.8, -31.6, -25.8], "CCSD(T)": [-40.2, -31.9, -26.1]}}}}, "simulated_growth": {"about": "Simulated every 25 °C. Growth is the metal's atoms a nm² in the last cycle, and counts from 0.15. It's unlimited, as in chemical vapour deposition, if it's over 30 or if a dose of the precursor by itself still deposits over a quarter as much after 200 to 1,900 s of it, on the shared steps, which lack any traps or routes that this cycle's add. That deposit may then still be changing, by tenfold or more. What one reactant deposits otherwise is named at about that share, and etching is a net loss of the metal. Such rates assume an endless supply of gas. Self-limited growth needn't be saturated, since the cycle may clear the residues that stop a reactant by itself. A window is where growth is self-limited, the metal's share of the deposit is within 9 at.% of the film's, the precursor doesn't go on depositing with its residues, and no foreign solid is named. One is named only if it's favoured at the end of every dose (in unlimited growth, of the precursor's), among the elements and the incomplete set of compounds, nearly all binary, that were calculated. The face also has to hold over one atom a nm² of each of its foreign elements, even if only in whole ligands, so a solid may be favoured within a window too. Of several, the one that gains most for each of its atoms is named, though another may be more stable. All four functionals put every checked deposition from a halide, a carbonyl or RuO4 too far uphill, by about half of its enthalpy's mean size, so a lack of growth, or etching, may be false even where they agree.", "doubt": "The precursor's carbon has no sink in the model's main runs, so any that stays shuts the face, and limits the growth by assumption. A lack of deposition by the precursor alone, or a window's upper end, is therefore no sign that it's stable. In the other limit, if its carbon can also become graphite with no barrier, which may be too easy, the precursor alone first goes on depositing at 375 °C in rev-vdW-DF2. Only bare C atoms and chains become graphite, so any other fragments can jam the face, and delay that by over 100 K.", "rev-vdW-DF2": {"outcomes": {"50 °C": "no growth of RhAl, with solid Al2O3 favoured", "75 °C": "self-limited growth, off the film's composition, with solid Al2O3 favoured", "100 to 125 °C": "self-limited growth, off the film's composition", "150 to 175 °C": "self-limited growth, off the film's composition, with solid Al2O3 favoured", "200 to 650 °C": "self-limited growth, off the film's composition"}, "°C": [100, 150, 200, 250, 300, 350, 400], "Rh in a cycle": [0.87, 1.8, 4.1, 7.7, 6.5, 5.6, 5.0], "Al in a cycle": [0, 0.023, 0.73, 1.5, 1.5, 1.4, 1.9], "Rh from the precursor alone, with no sink for its carbon": [0, 0, 0, 0, 0, 0.023, 0.025], "Rh from the precursor alone, if its residues can form solids, and its carbon graphite, with no barrier": [0, 0, 0, 0, 0, 0.028, 5.0], "earlier_cycles_that_did_grow_where_the_last_doesn't,_if_ten_or_more": {"50 °C": 16}, "C left in broken ligands by its first dose": [0.21, 5.2, 6.9, 12, 12, 12, 11], "at_50_°C_where_the_cycles_give_no_growth": {"left_on_each_nm2": {"Rh(CO)2*": 3.2, "Cl*": 2.5, "AlCl2*": 1.2, "H*": 0.95}, "most_limiting_step": "CH2CHCH2* + H* → CH3CHCH2*, in the dose and purge of H2. Its barrier on the bare face is 0.78 eV. Made ten times faster both ways, it raises the growth a few cycles later from 0.026 to 1.4, the most of 10 tried that pile up no residue. Over the last 20 of 200 more cycles the mean growth is 1.6 with that haste, and 0.022 without."}}, "r²SCAN+rVV10": {"outcomes": {"50 °C": "no growth of RhAl, with solid Al2O3 favoured", "75 °C": "self-limited growth, off the film's composition, with solid Al2O3 favoured", "100 to 150 °C": "self-limited growth, off the film's composition", "175 to 225 °C": "self-limited growth, off the film's composition, with solid Al2O3 favoured", "250 to 650 °C": "self-limited growth, off the film's composition"}, "°C": [100, 150, 200, 250, 300, 350, 400], "Rh in a cycle": [0.16, 0.59, 3.1, 6.8, 8.7, 7.2, 5.8], "Al in a cycle": [0, 0, 0.074, 0.65, 1.1, 1.6, 1.4], "Rh from the precursor alone, with no sink for its carbon": [0.0062, 0.011, 0.0088, 0, 0, 0, 0.0093], "Rh from the precursor alone, if its residues can form solids, and its carbon graphite, with no barrier": [0.0062, 0.011, 0.0088, 0, 0, 0, 0.014], "still_changing_in_the_last_cycle": "125 °C", "C left in broken ligands by its first dose": [0.45, 4.3, 4.7, 9.2, 12, 12, 12], "at_50_°C_where_the_cycles_give_no_growth": {"left_on_each_nm2": {"H*": 6.0, "Rh(CO)2*": 3.5, "Cl*": 2.0, "AlCl3*": 0.7}, "most_limiting_step": "Rh(CO)* → Rh* + CO*, in the dose and purge of H2. Its barrier on the bare face is 0.38 eV. Made ten times faster both ways, it raises the growth a few cycles later from 0.007 to 0.025, the most of 8 tried that pile up no residue. Over the last 20 of 200 more cycles the mean growth is 0.025 with that haste, and 0.0069 without. It makes a bare adatom, which real growth may not need."}}, "optB88-vdW": {"outcomes": {"50 °C": "no growth of RhAl, with solid Al2O3 favoured", "75 to 100 °C": "self-limited growth, off the film's composition, with solid Al2O3 favoured", "125 to 150 °C": "self-limited growth, off the film's composition", "175 °C": "self-limited growth, off the film's composition, with solid C favoured", "200 to 650 °C": "self-limited growth, off the film's composition"}, "°C": [100, 150, 200, 250, 300, 350, 400], "Rh in a cycle": [2.1, 1.4, 5.8, 8.9, 7.1, 5.8, 5.4], "Al in a cycle": [0, 0.006, 0.19, 1.2, 1.2, 1.4, 1.5], "Rh from the precursor alone, with no sink for its carbon": [0, 0, 0, 0, 0, 0.026, 0.028], "Rh from the precursor alone, if its residues can form solids, and its carbon graphite, with no barrier": [0, 0, 0, 0, 0, 0.029, 5.5], "earlier_cycles_that_did_grow_where_the_last_doesn't,_if_ten_or_more": {"50 °C": 29}, "C left in broken ligands by its first dose": [0.0087, 6.9, 8.9, 12, 12, 12, 9.8], "at_50_°C_where_the_cycles_give_no_growth": {"left_on_each_nm2": {"Cl*": 4.4, "Rh(CH2CHCH2)(CO)*": 3.1, "AlCl3*": 0.69, "H*": 0.11}, "most_limiting_step": "CH2CHCH2* + H* → CH3CHCH2*, in the dose and purge of H2. Its barrier on the bare face is 0.81 eV. Made ten times faster both ways, it raises the growth a few cycles later from 0.0023 to 0.79, the most of 10 tried that pile up no residue. Over the last 20 of 200 more cycles the mean growth is 0.63 with that haste, and 0.0023 without."}}, "RPBE": {"outcomes": {"50 to 150 °C": "no growth of RhAl", "175 °C": "self-limited growth, off the film's composition", "200 to 225 °C": "self-limited growth, off the film's composition, with solid C favoured", "250 to 650 °C": "self-limited growth, off the film's composition"}, "°C": [100, 150, 200, 250, 300, 350, 400], "Rh in a cycle": [0.088, 0.089, 0.93, 4.5, 4.9, 5.1, 6.1], "Al in a cycle": [0, 0.0056, 0.15, 1.2, 1.4, 1.1, 0.28], "Rh from the precursor alone, with no sink for its carbon": [0, 0, 0, 0, 0, 0.014, 0.011], "Rh from the precursor alone, if its residues can form solids, and its carbon graphite, with no barrier": [0, 0, 0, 0, 0, 0.24, 7.1], "still_changing_in_the_last_cycle": "100 °C", "earlier_cycles_that_did_grow_where_the_last_doesn't,_if_ten_or_more": {"100 °C": 79}, "C left in broken ligands by its first dose": [0.091, 6.6, 12, 12, 12, 12, 9.8], "at_150_°C_where_the_cycles_give_no_growth": {"left_on_each_nm2": {"CH2CCH*": 3.9, "Cl*": 1.6, "Rh*": 0.41}, "most_limiting_step": "H2* → H2(g), in the dose and purge of Rh(CH2CHCH2)(CO)2. Its barrier on the bare face is 0.30 eV. Made ten times faster both ways, it raises the growth a few cycles later from 0.089 to 0.16, the most of 9 tried that pile up no residue. Over the last 20 of 200 more cycles the mean growth is 0.17 with that haste, and 0.089 without."}}, "rev-vdW-DF2, if every adsorbate crowds every other": {"50 °C": "no growth of RhAl, with solid Al2O3 favoured", "75 to 100 °C": "self-limited growth, off the film's composition, with solid Al2O3 favoured", "125 °C": "self-limited growth, off the film's composition", "150 °C": "no growth of RhAl", "175 to 425 °C": "self-limited growth, off the film's composition", "450 to 650 °C": "unlimited growth, off the film's composition, with solid C favoured"}, "rev-vdW-DF2, if a metal atom can join or leave the film with one halogen, as at a kink": {"50 °C": "no growth of RhAl, with solid Al2O3 favoured", "75 °C": "self-limited growth, off the film's composition, with solid Al2O3 favoured", "100 to 125 °C": "self-limited growth, off the film's composition", "150 to 175 °C": "self-limited growth, off the film's composition, with solid Al2O3 favoured", "200 to 650 °C": "self-limited growth, off the film's composition"}}, "one_simulated_cycle": {"about": "Cycle 33 of rev-vdW-DF2's simulation at 250 °C, on each nm². Only the largest amounts are given.", "doses": [{"dose": "Rh(CH2CHCH2)(CO)2", "gases_given_off_less_taken_up": {"CO(g)": 15, "Rh(CH2CHCH2)(CO)2(g)": -7.7, "CH3CHCH2(g)": 3.7, "H2(g)": 2.2}, "left_after_its_purge": {"CH2CCH*": 4.0, "Cl*": 3.1, "Rh*": 0.16}, "change_in_solids": {"Rh(s)": 7.7}}, {"dose": "AlCl3", "gases_given_off_less_taken_up": {"[AlCl3]2(g)": -0.53, "AlCl3(g)": -0.49}, "left_after_its_purge": {"Cl*": 7.7, "CH2CCH*": 4.0, "Rh*": 0.16}, "change_in_solids": {"RhAl(s)": 1.5, "Rh(s)": -1.5}}, {"dose": "H2", "gases_given_off_less_taken_up": {"H2(g)": -8.3, "HCl(g)": 4.6, "CH3CHCH2(g)": 4.0}, "left_after_its_purge": {"Cl*": 3.1, "Rh*": 0.16}, "change_in_solids": {}}]}, "simulated_window_up_to_400_°C": {"rev-vdW-DF2": "none", "r²SCAN+rVV10": "none", "optB88-vdW": "none", "RPBE": "none", "agreement": "No functional has one.", "rev-vdW-DF2, if every adsorbate crowds every other": "none", "rev-vdW-DF2, if a metal atom can join or leave the film with one halogen, as at a kink": "none", "self-limited growth, without the window's other conditions": {"rev-vdW-DF2": "75 to 400 °C", "r²SCAN+rVV10": "75 to 400 °C", "optB88-vdW": "75 to 400 °C", "RPBE": "175 to 400 °C"}}}